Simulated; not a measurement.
{"formula": "HfZrCo", "space_group": "Ima2", "property": "magnetic ground state among collinear orders", "method": {"name": "r²SCAN", "program": "dft", "known_error": "On metals of V to Ni other than oxides and halides in our tests, it told rightly whether a magnet has a net moment or is an antiferromagnet in 82 of 96, made strong magnets' net moments 14% too large on average, and gave moments to 13 of 22 that have no magnetic order. Its competing phases and elements may have used any of our builds. Put on one zero, their energies agreed within 0.13 meV per atom in nine of ten, but about one magnetic run in fifty ended in another state."}, "notes": ["The moments are spins alone, and a site's is that within a sphere whose radius is about 0.4 of its atom's shortest bond.", "The values with spin–orbit coupling rest on a further run, with no atom moved and the spins started along c. All the others leave it out.", "r²SCAN puts the magnetic metals Cr, Fe and Co too low in energy beside many of their compounds, so one that has been made can seem unstable, most of all where that element is among its competing phases.", "Plain r²SCAN's moments in the antiferromagnetic metals that we tested were about right where the measured ones are large, but 1 to 2 μB too high where those are about 2 μB or less. Plain r²SCAN also gives moments, small or large, to many metals that have no magnetic order."], "caution": "Some of these results are doubtful; see the notes after them.", "values": {"magnetic_order": "antiferromagnetic", "kind_of_order_is_decided_in_this_method": true, "net_moment_μB_per_formula_unit": 0.0, "site_moments_μB": {"Co": [0.8, -0.8]}, "with_spin_orbit": {"sizes_of_spin_moments_μB": {"Co": 0.79}}, "without_it_on_the_same_k_points": {"sizes_of_spin_moments_μB": {"Co": 0.81}}, "list_of_orders": [{"order": "the ground state's order (spins opposed in all of the Co–Co pairs at 2.77 Å, half at 4.43 Å and all at 6.25 Å)", "energy_meV_per_magnetic_atom": -21}, {"order": "spins opposed in all of the Co–Co pairs at 2.77 Å, none at 4.43 Å and none at 6.25 Å (0.5 μB on Co)", "energy_meV_per_magnetic_atom": -1.4}, {"order": "spins opposed in half of the Co–Co pairs at 2.77 Å, half at 4.43 Å and none at 6.25 Å (0.4 μB on Co)", "energy_meV_per_magnetic_atom": -0.1}, {"order": "parallel spins (0.4 μB on Co)", "energy_meV_per_magnetic_atom": 0}]}, "structure": {"cell": {"a": 5.568, "b": 6.287, "c": 6.266}, "sites": [["Hf", "4b", 0.25, 0.1759, 0], ["Zr", "4b", 0.25, 0.6753, 0.1488], ["Co", "4a", 0, 0, 0.3221]], "relaxed_in": "r²SCAN", "starting_structure": "a calculated one from the Open Quantum Materials Database"}, "ground_state": {"method": "r²SCAN", "program": "dft", "energy_above_hull_meV_per_atom": 90}, "notes_on_the_results": {"notes": ["By their coarse meshes of k-points, the list's energies can be several meV off.", "Spins are opposed in all of the Co–Co pairs at 2.78 Å.", "This is the lowest state found from ten collinear starts. The list's distances and energies, per Co, are from rougher runs with fewer k-points, on the structure relaxed from parallel spins. With the two compared states relaxed and with the full k-points, this state lies 22 meV per Co below parallel spins. The list leaves out further states, from +0.4 up."]}}